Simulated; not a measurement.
{"formula": "HgSnGeO5", "space_group": "C2/c", "property": "relaxed structure and formation energy", "method": {"name": "r²SCAN", "program": "dft", "known_error": "On oxides and halides in our tests, it missed measured formation enthalpies by 0.07 eV per atom and volumes by 1% on average. Its competing phases and elements may have used any of our builds. Put on one zero, their energies agreed within 0.13 meV per atom in nine of ten, but about one magnetic run in fifty ended in another state."}, "notes": ["A learned potential took the relaxation's first steps, and DFT finished it. No distortion of lower symmetry was looked for, except any that an order of spins or orbitals brings, so the crystal may be unstable against one.", "The values with spin–orbit coupling rest on a further run, with no atom moved. All the others leave it out.", "The hull is built from a list of measured and predicted phases of these elements, in the same method. Most of those were relaxed by a learned potential and then loosely by DFT, which in a few left the potential's cell as it was.", "A label such as O1 counts that element's sites, in the structure's order.", "Our list of phases has no other structure of this formula, so none was compared.", "The gap of an oxide of Zn, Cd, In or tetravalent Sn in r²SCAN is often half the real one."], "structure": {"cell": {"a": 7.115, "b": 8.881, "c": 7.522, "beta": 115.77}, "sites": [["Hg", "4e", 0, 0.3274, 0.25], ["Sn", "4a", 0, 0, 0], ["Ge", "4e", 0, 0.6762, 0.25], ["O", "4e", 0, 0.0856, 0.25], ["O", "8f", 0.0923, 0.2127, 0.6135], ["O", "8f", 0.185, 0.4538, 0.9059]], "relaxed_in": "r²SCAN", "before_relaxation": {"source": "a calculated one from the Alexandria database", "space_group": "C2/c", "cell": {"a": 7.307, "b": 8.976, "c": 7.671, "beta": 116.43}, "sites": [["Hg", "4e", 0, 0.3264, 0.25], ["Sn", "4a", 0, 0, 0], ["Ge", "4e", 0, 0.6757, 0.25], ["O", "4e", 0, 0.0845, 0.25], ["O", "8f", 0.0864, 0.2146, 0.6103], ["O", "8f", 0.1858, 0.456, 0.9012]]}}, "values": {"formation_energy_eV_per_atom": -1.47, "energy_above_hull_meV_per_atom": 14, "cohesive_energy_eV_per_atom": 4.2, "band_gap_eV": 1.7, "gap_is_direct": false, "least_direct_gap_eV": 1.91, "density_g_per_cm3": 7.32, "volume_Å3_per_atom": 13.38, "magnetic_order": "none", "formation_energy_with_spin_orbit_eV_per_atom": -1.462, "band_gap_with_spin_orbit_eV": 1.64, "least_direct_gap_with_spin_orbit_eV": 1.86, "dimensions_of_bonding": 3, "is_polar": false, "nearest_neighbours_Å": {"Ge–O": 1.75, "Sn–O": 2.03, "Hg–O": 2.15}, "neighbours": {"Hg": "7 O (3 at 2.15 to 2.35 and 4 at 2.65 to 2.72 Å)", "Sn": "6 O (2 at 2.03, 2 at 2.06 and 2 at 2.08 Å) [SnO₆ octahedron, angles 85 to 95°]", "Ge": "4 O (2 at 1.75 and 2 at 1.76 Å) [GeO₄ tetrahedron, angles 98 to 114°]", "O1": "2 Sn at 2.03 Å and 1 Hg at 2.15 Å", "O2": "1 Ge at 1.75 Å, 1 Sn at 2.06 Å (Ge–O–Sn 129°) and 2 Hg at 2.65 and 2.72 Å", "O3": "1 Ge at 1.76 Å, 1 Sn at 2.08 Å (Ge–O–Sn 138°) and 1 Hg at 2.35 Å"}, "shortest_distances_of_other_pairs_Å": {"Hg–Ge": 3.1, "Sn–Ge": 3.44, "Hg–Sn": 3.46, "Sn–Sn": 3.76}, "lowest_mixture_of_other_formulas": [{"formula": "GeO2", "space_group": "P4_2/mnm", "share_of_atoms": 0.375, "formation_energy_eV_per_atom": -1.818, "structure_is_from": "the Materials Project"}, {"formula": "SnO2", "space_group": "P4_2/mnm", "share_of_atoms": 0.375, "formation_energy_eV_per_atom": -1.869, "structure_is_from": "the Materials Project"}, {"formula": "HgO", "space_group": "Pnma", "share_of_atoms": 0.25, "formation_energy_eV_per_atom": -0.403, "structure_is_from": "the Materials Project"}], "energy_above_that_mixture_meV_per_atom": 14}, "notes_on_the_results": {"notes": ["Through its 7 O, Hg shares edges with 2 Hg, 4 Sn and 1 Ge, and corners with 4 Ge. Through its 6 O, Sn shares edges with 4 Hg, and corners with 2 Sn (Sn–O–Sn 136°) and 4 Ge. Through its 4 O, Ge shares an edge with 1 Hg, and corners with 4 Hg and 4 Sn.", "The formation energy is relative to solid Hg, grey Sn, diamond Ge and O₂ molecules.", "No moments survive from a start with parallel spins.", "The band gap is indirect, from a point near k = (0.35, 0.72, −0.18) to Γ. The least direct gap lies at Γ. Here k is in the reciprocal axes of the conventional cell."]}, "run_times": {"relaxation_and_ground_state": ["The learned potential PET-MAD, first guess at the structure, which DFT may not use (16 atoms): 11 s on 4 vCPUs (AMD EPYC).", "r²SCAN single point, 2 runs (16 atoms): 14 s (30 k-points) and 31 s (45 k-points, spin-polarised) on 4 vCPUs (Intel Xeon).", "r²SCAN single point (16 atoms, 175 k-points): 12 s on 16 vCPUs (Intel Xeon).", "r²SCAN relaxation (16 atoms, 45 k-points, 6 steps): 7 s on 16 vCPUs (Intel Xeon).", "r²SCAN single point with band energies (16 atoms, 45 k-points, bands at 117 k-points): 17 s on 16 vCPUs (Intel Xeon).", "r²SCAN single point with band energies, 2 runs (16 atoms, 45 k-points): 20 s (bands at 15 k-points) and 23 s (bands at 20 k-points) on 4 vCPUs (Intel Xeon).", "r²SCAN+SOC single point with band energies (16 atoms, 30 k-points, bands at 12 k-points): 12 s on 16 vCPUs (Intel Xeon).", "Together these used 19 vCPU-minutes."]}}